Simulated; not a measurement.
{"material": "amorphous Ge₃₆Se₃₅Te₂₉", "family": "selector and phase-change alloys", "design": {"base": "Ge", "second": "Te", "second_percent": 29, "third": "Se", "third_percent": 35, "fourth": null, "fourth_percent": 0}, "nominal_atomic_percent": {"Ge": 36.0, "Se": 35.0, "Te": 29.0}, "method": "One cell of this glass, which learned potentials quenched from the melt and DFT then relaxed. One cell's values scatter about the glass's. The melts were cooled under a load, which was chosen to bring six trial glasses near their measured densities. So fast a quench leaves more disorder than a real glass has, and the composition may really crystallise or unmix. VASP then calculated the cells in r²SCAN+rVV10 at one k-point, without spin. A cell counts as relaxed if no force is over 0.15 eV/Å. A learned potential proposes how the ions follow a strain or a field, and directions in which it slides are pinned. That can leave one cell's modulus a fifth too high. The moduli are Voigt's averages, an upper bound. Neighbours are counted within 0.4 Å of the sum of their covalent radii but not across four-membered rings, and their means are over the atoms. The mean bond length averages each kind of bond's median. The formation energy is from the elements' crystals and molecules, whose runs had their own cutoff and k-meshes, with no correction. The electrons' responses are plain r²SCAN's. The spectrum is of independent electrons on a finer mesh, with the empty bands raised by HSE06's shift. Tauc's line is fitted where α is 100,000 to 400,000 per cm. The index is at 1550 nm, from that spectrum alone. The index leaves out the defects' absorption, below the Tauc gap or under 0.25 eV in r²SCAN. A nearly gapless cell's index can be a fifth from the others'.", "check_against_measurements": {"summary": "Against measurements on chalcogenide films and glasses, this method's mean error, and its root-mean-square error in a change, were: density 3% low and 4% (32 cases, and 1 with no value); Young's modulus 14% low and 20% (32 cases); index 7% high and 11% (18 cases); dielectric constant κ 4% high and 24% (8 cases, and 2 with no value); Tauc gap 22% low and 29% (27 cases). Over amorphous materials of all sorts, they were 1% high and 2% for 50 bond lengths, and 1% high and 13% for 53 coordination numbers. Between like materials the Tauc gap did no better than predicting no change. There were too few cases to judge dielectric constant κ. No formation energy or thermal conductivity was compared.", "properties": {"density": {"bar": "met", "least_change_taken_as_resolved": "10%"}, "Young's modulus": {"bar": "missed, with an error in a change of 20%, against a bar of 13% and 44% for predicting no change", "least_change_taken_as_resolved": "22%"}, "refractive index": {"bar": "missed, with an error in a change of 11%, against a bar of 3.5% and 22% for predicting no change", "least_change_taken_as_resolved": "13%"}, "mean bond length": {"bar": "missed, with an error in a change of 2.7% among films, against a bar of 2% and 22% for predicting no change", "least_change_taken_as_resolved": "4%"}, "mean coordination number": {"bar": "missed, with an error in a change of 13% (15% among films), against a bar of 10% and 69% for predicting no change", "least_change_taken_as_resolved": "17%"}}, "failed": {"Tauc gap, between like materials": "an error in a change of 29%, against a bar of 9% and 24% for predicting no change"}}, "atoms_in_the_cell": {"Ge": 36, "Se": 35, "Te": 29}, "density_g_per_cm3": 4.792, "youngs_modulus_gpa": 20.777, "mean_coordination": 2.7, "mean_bond_length_angstrom": 2.498, "formation_energy_ev_per_atom": -0.092, "static_dielectric_constant": 14.063, "refractive_index": 3.133, "tauc_gap_ev": 0.868, "bulk_modulus_gpa": 15.447, "shear_modulus_gpa": 8.143, "electronic_dielectric_constant": 8.954, "hse06_gap_between_levels_at_gamma_ev": 1.28, "failures": [], "structure_from_the_learned_potential": {"cubic_cell_side_angstrom": 14.674, "positions_angstrom": {"Ge": [[8.452, 8.038, 11.151], [12.945, 13.606, 12.961], [7.357, 10.066, 3.711], [13.274, 11.742, 3.439], [9.673, 11.553, 5.507], [12.919, 11.338, 0.976], [1.536, 14.133, 2.16], [3.855, 9.022, 4.033], [4.512, 14.253, 0.035], [1.923, 11.115, 6.645], [3.26, 1.861, 6.989], [2.036, 2.071, 0.884], [12.977, 14.654, 9.185], [6.483, 2.727, 5.641], [8.216, 4.992, 3.381], [14.374, 4.998, 14.317], [1.329, 13.17, 9.397], [14.168, 4.495, 2.913], [0.274, 8.211, 4.123], [9.21, 2.3, 14.537], [6.356, 2.378, 9.212], [11.058, 4.701, 5.116], [3.164, 6.881, 11.178], [11.625, 4.725, 7.576], [14.168, 5.698, 11.3], [9.787, 3.101, 3.591], [12.824, 10.247, 12.606], [12.352, 7.184, 10.415], [8.402, 5.246, 14.306], [7.562, 13.75, 14.557], [5.582, 10.199, 6.873], [0.495, 2.893, 6.058], [8.068, 10.645, 9.325], [5.618, 5.035, 11.624], [10.126, 1.571, 9.079], [3.938, 10.589, 10.188]], "Se": [[7.138, 3.384, 0.403], [0.192, 7.009, 13.196], [11.691, 0.949, 7.372], [3.012, 13.073, 7.726], [7.929, 0.582, 8.861], [0.602, 12.961, 3.999], [5.774, 12.976, 13.154], [13.981, 3.578, 12.466], [1.247, 0.703, 6.517], [11.699, 13.312, 0.509], [5.045, 0.843, 5.776], [13.722, 9.119, 10.701], [6.035, 8.214, 4.583], [3.683, 5.228, 12.966], [8.842, 0.471, 13.1], [7.055, 6.717, 12.828], [12.58, 4.875, 1.195], [2.625, 3.996, 6.056], [6.903, 3.064, 11.448], [9.103, 6.035, 5.372], [4.921, 6.027, 9.666], [2.959, 1.233, 2.9], [13.916, 2.439, 4.053], [2.327, 12.022, 11.228], [6.434, 4.09, 7.568], [2.95, 12.676, 0.931], [11.329, 0.468, 10.853], [0.046, 0.753, 0.783], [10.226, 4.09, 13.323], [10.528, 7.089, 11.943], [3.923, 11.228, 5.008], [11.536, 11.984, 11.734], [2.321, 7.646, 5.24], [6.263, 0.167, 1.556], [9.618, 9.486, 4.266]], "Te": [[1.77, 4.666, 1.375], [8.379, 10.487, 11.919], [7.189, 12.27, 5.135], [9.027, 11.814, 0.789], [11.817, 7.321, 7.883], [3.554, 1.688, 13.514], [3.169, 9.123, 8.207], [10.192, 11.651, 8.086], [13.666, 6.062, 4.928], [6.621, 10.392, 1.271], [0.155, 11.518, 13.807], [0.534, 0.777, 10.34], [13.958, 3.734, 8.292], [3.867, 1.695, 9.517], [5.856, 12.102, 9.016], [3.422, 8.738, 1.496], [4.403, 9.063, 12.216], [10.601, 1.398, 1.848], [7.655, 8.172, 8.637], [0.601, 8.534, 1.573], [11.791, 9.13, 0.107], [8.883, 6.8, 1.64], [13.299, 9.877, 5.225], [11.373, 13.241, 4.43], [8.803, 1.576, 5.425], [9.988, 4.119, 9.482], [1.295, 5.786, 9.478], [5.71, 4.407, 3.815], [13.755, 12.285, 8.41]]}}, "structure_relaxed_by_dft": {"cubic_cell_side_angstrom": 14.653, "positions_angstrom": {"Ge": [[9.073, 7.211, 10.878], [12.677, 13.691, 12.938], [6.892, 10.059, 3.84], [13.011, 11.896, 3.373], [9.376, 11.509, 5.523], [12.698, 11.377, 0.923], [1.323, 14.251, 2.115], [3.25, 8.984, 4.246], [4.358, 14.038, 0.135], [1.751, 11.171, 6.872], [3.355, 1.941, 6.968], [2.114, 2.141, 0.761], [12.966, 14.607, 9.202], [6.528, 2.716, 5.529], [8.333, 4.979, 3.437], [0.029, 5.158, 14.384], [1.455, 13.235, 9.374], [14.644, 5.304, 3.085], [14.409, 8.017, 4.11], [9.364, 1.973, 14.575], [6.43, 2.319, 9.093], [11.246, 4.606, 5.091], [3.598, 6.729, 11.164], [11.795, 4.763, 7.53], [14.578, 5.737, 11.322], [9.907, 3.075, 3.572], [12.77, 10.318, 12.433], [12.622, 7.049, 10.551], [8.662, 4.957, 14.392], [7.409, 13.464, 14.626], [5.489, 10.247, 7.049], [0.606, 3.116, 6.154], [8.133, 10.406, 9.296], [6.059, 4.959, 11.626], [10.131, 1.586, 8.93], [3.971, 10.537, 10.245]], "Se": [[7.372, 3.129, 0.561], [0.494, 7.15, 13.187], [11.735, 0.891, 7.303], [3.12, 13.075, 7.68], [7.971, 0.512, 8.677], [14.622, 13.612, 3.925], [5.602, 12.766, 13.203], [14.342, 3.674, 12.569], [1.296, 0.866, 6.475], [11.278, 13.192, 0.367], [5.058, 0.868, 5.703], [13.796, 9.149, 10.645], [5.483, 8.348, 4.95], [4.055, 5.049, 12.875], [8.819, 0.129, 13.197], [7.511, 6.459, 12.886], [12.957, 5.068, 1.298], [2.774, 4.128, 6.147], [7.215, 2.936, 11.264], [9.072, 5.815, 5.527], [5.542, 6.274, 9.77], [2.884, 1.252, 2.84], [13.855, 3.239, 4.257], [2.344, 12.005, 11.215], [6.365, 4.064, 7.466], [2.721, 12.583, 1.119], [11.334, 0.749, 10.831], [0.063, 0.939, 0.564], [10.397, 3.735, 13.319], [11.083, 6.819, 12.348], [2.889, 11.25, 4.646], [11.548, 12.059, 11.451], [1.725, 7.566, 5.44], [6.127, 14.583, 1.652], [9.169, 9.464, 4.246]], "Te": [[2.159, 4.685, 1.259], [8.797, 9.744, 11.675], [6.861, 12.267, 5.262], [8.736, 11.425, 0.83], [11.866, 7.342, 8.064], [3.651, 1.475, 13.438], [3.052, 9.107, 8.282], [10.097, 11.667, 8.029], [11.951, 7.037, 4.416], [6.273, 10.186, 1.351], [14.621, 11.696, 13.738], [0.514, 0.751, 10.434], [14.049, 3.789, 8.395], [3.96, 1.704, 9.498], [6.05, 12.028, 9.372], [3.142, 8.339, 1.75], [4.194, 9.007, 12.34], [10.999, 1.427, 1.891], [7.444, 8.533, 7.716], [0.397, 8.694, 1.63], [11.767, 9.086, 14.558], [9.082, 6.679, 1.627], [13.245, 10.151, 5.233], [10.87, 13.2, 4.166], [8.76, 1.444, 5.22], [9.926, 4.155, 9.196], [1.748, 5.776, 9.525], [5.804, 4.432, 3.711], [13.95, 12.33, 8.166]]}}, "run_times": ["melt and quench on a learned NEP in LAMMPS, and an anneal on PET-MAD-S 1.6, 6 runs (100 atoms): 659 to 703 s each on 4 vCPUs (Intel Xeon).", "r²SCAN+rVV10 relaxation in VASP, 6 runs (100 atoms): 804 to 2,987 s each on 16 vCPUs (AMD EPYC, Intel Xeon).", "r²SCAN response to a field in VASP, 4 runs (100 atoms): 1,611 to 4,691 s each on 16 vCPUs (AMD EPYC, Intel Xeon).", "r²SCAN+rVV10 force constants in VASP, 4 runs (100 atoms): 386 to 636 s each on 16 vCPUs (AMD EPYC, Intel Xeon).", "r²SCAN+rVV10 elastic constants in VASP, 6 runs (100 atoms): 701 to 976 s each on 16 vCPUs (AMD EPYC, Intel Xeon).", "HSE06 levels in VASP, 4 runs (100 atoms): 184 to 280 s each on 16 vCPUs (AMD EPYC, Intel Xeon).", "r²SCAN optical spectrum in VASP, 4 runs (100 atoms): 432 to 560 s each on 16 vCPUs (AMD EPYC, Intel Xeon)."]}